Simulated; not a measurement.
{"formula": "HoFeO3", "space_group": "Pnma", "property": "altermagnetism and spin splitting", "method": {"name": "r²SCAN+U (U = 2.5 eV on Fe)", "program": "our DFT code", "known_error": "Its classing of a given order agreed with a second analysis for all 137 antiferromagnets in our tests, and r²SCAN overstated the largest splitting by 40% in the one metal that we set against photoemission (Yang et al., arXiv:2405.12575)."}, "notes": ["A mean splitting is over a k-mesh with points where symmetry allows no splitting, which in our tests made it typically 5% too low, and can hide most of a small one.", "The class leaves out the moments of the 4f electrons that are held in the core, and so holds only while those have no order of their own.", "The remaining notes are on the crystal's structure and ground state.", "Ho is calculated as trivalent, with its 4f electrons held in the core, so their moment and levels are left out. Its PAW file is pslibrary's, regenerated with an added f projector that was set by agreement with VASP.", "In our tests on oxides, the gap in r²SCAN with a U missed measured ones by 0.5 eV on average, and was about as often too wide as too narrow.", "r²SCAN+U can choose the wrong magnetic order, or give one to a crystal that really has none."], "values": {"is_altermagnet_without_4f_moments": true, "largest_spin_moment_within_a_sphere_without_4f_moments_μB": 3.93, "wave_type": "d", "mean_splitting_in_the_top_1_eV_of_filled_states_eV": 0.02, "mean_splitting_in_the_bottom_1_eV_of_empty_states_eV": 0.006, "largest_splitting_in_those_filled_states_eV": 0.125, "is_clearly_below_other_sorts_of_order": true, "best_other_order_less_best_altermagnet_meV_per_magnetic_atom": 28}, "structure": {"cell": {"a": 5.587, "b": 7.601, "c": 5.25}, "sites": [["Ho", "4c", 0.0707, 0.25, 0.4795], ["Fe", "4a", 0, 0, 0], ["O", "4c", 0.4574, 0.25, 0.6166], ["O", "8d", 0.1948, 0.5597, 0.6917]], "relaxed_in": "r²SCAN+U (U = 2.5 eV on Fe)", "starting_structure": "a measured one from the Crystallography Open Database"}, "ground_state": {"method": "r²SCAN+U", "program": "our DFT code", "energy_above_hull_meV_per_atom": 0, "magnetic_order_without_4f_moments": "antiferromagnetic"}, "notes_on_the_results": {"notes": ["In the calculated order, spins are opposed in all of the Fe–Fe pairs at 3.80 Å and in all at 3.83 Å. The real crystal's pattern can be another.", "It is an altermagnet, of d-wave type. No translation or inversion takes one spin's atoms to the other's, but a twofold screw rotation does. So the two spins' bands are split, with a sign that changes across two surfaces through Γ. Of the orders that were searched, the best that isn't an altermagnet lies 28 meV per Fe higher. That compares the best order of each sort on the structure and k-points of the search's rougher runs, and so leaves out what each gains by relaxing. An order that alternates from cell to cell is no altermagnet. For each of the 7 distinct ways to double the cell, the one that is most like this order was also run, with no atom moved from this order's own relaxed structure. The lowest of those, which alternates across the (010) planes, lies 29 meV per Fe higher. The energy that is given for the best other order counts the lowest of the doubled cells too.", "The splittings leave out spin–orbit coupling, and are between each band and the same band of the other spin at its k-point. The largest splitting found in the top 1 eV of the filled states is 0.12 eV, between −0.93 and −0.80 eV from the valence top, at a point near k = (0.1, 0.12, 0.25). Bands are paired in order of energy, which understates a splitting where they cross. Here k is in the reciprocal axes of the conventional cell."]}, "run_times": {"this_property": ["Our DFT code, r²SCAN+U single point, 8 runs (spin-polarised): from 17 s (20 atoms, 128 k-points) to 73 s (40 atoms, 4×4×4 k-mesh) on 16 vCPUs (AMD EPYC), summing to 6.6 min."]}}